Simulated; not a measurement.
{"property": "XPS core-level shifts at a defect", "host": "β-Ga₂O₃", "formula": "Ga2O3", "space_group": "C2/m", "defect": "Cl on a site of O next to N on a site of O", "symbol": "Cl_O–N_O(0)", "charge": 0, "series": ["Core-level shifts of Cl in β-Ga₂O₃", "Core-level shifts of N in β-Ga₂O₃", "Core-level shifts of the host's atoms around a guest on a site of O next to N on a site of O in β-Ga₂O₃"], "method": "Every value is calculated by DFT, and not measured, in the plane-wave PAW program VASP 6.6.1. The cell has 170 sites, on a lattice from r²SCAN in our DFT code, with one mean-value k-point, a cutoff of 410 eV, a finer grid for the density than usual and the PAW files Cl_GW, Ga_d_GW, N and O. The start is the lowest state of this charge in an earlier search of many sites, shapes and spins, in r²SCAN and HSE06. Its relaxation is in the meta-GGA r²SCAN, as a closed shell. That state's bonds, charges and core levels are used to choose at most three atoms, within 5.5 Å of the defect. On that structure, r²SCAN, the screened hybrid HSE06 and the GGA PBEsol give each one's binding energy as the difference of two total energies (ΔSCF), without and with a whole core hole. Its electron leaves the cell, the valence electrons relax, and the atoms and the other core electrons are held. The hole has no spin, and there is no spin–orbit coupling. Such an energy holds a constant of the PAW file, so only its shift is given, from a reference in the same supercell. Our own code aligns each cell with the perfect one by its far atoms' core levels, and takes out the potential of a charged defect's images, as Kumagai and Oba's point charges (Phys. Rev. B 89, 195205) in the crystal's calculated static permittivity. Bader charges are from critic2, with the smooth valence density summed in the whole density's basins, so they can differ from all-electron ones. The warm-ups start from neutral atoms' density, which in a charged cell draws a harmless warning from VASP's mixer (BRMIX).", "definitions": "A positive shift is to a higher binding energy. It's that between two peaks of one sample, with one Fermi level, in the limit of few defects. A defect that moves the Fermi level also moves all the peaks together, which isn't counted. A charged defect's own potential is counted, with no screening by free carriers or by a nearby defect of the other sign. The initial-state part is from the Kohn–Sham core level in the ground state, and the screening part is the rest, which is negative where the electrons screen the hole better than at the reference. The final state is the one that an SCF with a closed shell reached, and there are no satellites, widths or intensities. Few atoms lie beside a dilute defect, so a shift doesn't show that its peak could be seen. A small v is a vacancy.", "lab_check": "This method missed its lab check, whose mark was a mean miss of 25%. On 36 shifts of a host's atom with one or two known bonds changed, r²SCAN's mean miss was 0.63 eV, or 56% of the measured shifts' mean size (59% in HSE06 and 52% in PBEsol). Of the 34 that were measured at 0.3 eV or more, it gave 33 the right sign and 1 almost no shift, but it gave the smaller shift of Si–H in silicon the wrong sign. All are lines of O, C, Si, Ge or As, so no metal's line was checked, and none was measured at a lone defect in a bulk crystal. They are of the same bond at a surface, at an interface or in a film, where its strain, screening and charge differ. Our shift was too large in 13 of the 14 where our defect was charged (mostly O–H), and too small in 15 of the 22 where it was neutral. On 6 shifts between two forms of a guest, mostly in heavily doped or implanted samples, r²SCAN's mean miss was 2.55 eV (89%), with every sign right. Most of that miss is from two shifts in SiO₂ between forms of opposite charge, which it made about 2.5 times too large.", "known_error": "In our tests in r²SCAN, a cell about twice as large moved 35 shifts at 16 charged defects by a mean 0.02 eV (1.5% of their mean size) and at most 0.08, and 12 shifts at 6 neutral ones by a mean 0.04 eV (6%) and at most 0.15, at a deep defect in silicon. A cutoff of 600 eV with harder PAW files for the light elements moved 20 shifts by a mean 0.01 eV (0.7%). Like atoms' core levels in the perfect cells differ by up to 0.04 eV, and mostly by under 0.01, so a shift of under 0.1 eV means little. Searching 61 defects again, with three times the random moves, found a lower state at 7 of their 183 stable charges (4%).", "lines": [{"line": "Cl 2p", "atom": "Cl1", "which": "the defect's own Cl", "neighbours_in_r²SCAN": "3 Ga at 2.23 to 2.44 Å and 2 O at 2.82 Å", "Bader_charge_in_r²SCAN_e": -0.65, "against": "the line of Cl_O(+1) in the same crystal", "shift_eV": {"r²SCAN": -0.61, "HSE06": -0.63, "PBEsol": -0.59}, "agreement_between_methods": "The three methods agree on the sign. They span 0.04 eV, or 7% of their mean size.", "parts_in_r²SCAN_eV": {"initial_state": -0.61, "screening": 0.0}, "alignment_and_images_included_in_r²SCAN_eV": -0.29, "reference_sites_in_r²SCAN": [{"neighbours": "3 Ga at 2.27 to 2.39 Å and 5 O at 2.84 to 2.88 Å", "Bader_charge_e": -0.63}]}, {"line": "N 1s", "atom": "N2", "which": "the defect's own N", "neighbours_in_r²SCAN": "4 Ga at 1.87 to 1.96 Å", "Bader_charge_in_r²SCAN_e": -1.57, "against": "the line of N_O(-1) in the same crystal", "shift_eV": {"r²SCAN": 0.69, "HSE06": 0.71, "PBEsol": 0.66}, "agreement_between_methods": "The three methods agree on the sign. They span 0.05 eV, or 7% of their mean size.", "parts_in_r²SCAN_eV": {"initial_state": 0.73, "screening": -0.04}, "alignment_and_images_included_in_r²SCAN_eV": 0.37, "reference_sites_in_r²SCAN": [{"neighbours": "4 Ga at 1.85 to 1.97 Å", "Bader_charge_e": -1.59}]}, {"line": "Ga 2p", "atom": "Ga5", "which": "the Ga whose bonds the defect changes most, or one of several such, which is on or near a site of its own, 2.0 Å from the nearest part of the defect", "neighbours_in_r²SCAN": "4 O at 1.94 to 2.06 Å, 1 N at 1.96 Å and 1 Cl at 2.44 Å", "Bader_charge_in_r²SCAN_e": 1.9, "against": "the line of Ga on the same kind of site in the perfect crystal", "shift_eV": {"r²SCAN": -0.13, "HSE06": -0.15, "PBEsol": -0.11}, "shift_from_the_mean_line_of_all_its_sites_eV": {"r²SCAN": -0.18, "HSE06": -0.19, "PBEsol": -0.18}, "agreement_between_methods": "The three methods agree on the sign. They span 0.04 eV, or 31% of their mean size.", "parts_in_r²SCAN_eV": {"initial_state": 0.06, "screening": -0.19}, "alignment_and_images_included_in_r²SCAN_eV": 0.07, "reference_sites_in_r²SCAN": [{"share": 0.5, "neighbours": "4 O at 1.84 to 1.87 Å", "Bader_charge_e": 1.91, "shift_from_the_mean_eV": 0.04}, {"is_this_atom's": true, "share": 0.5, "neighbours": "6 O at 1.94 to 2.08 Å", "Bader_charge_e": 2.0, "shift_from_the_mean_eV": -0.04}]}], "structure_in_r²SCAN": {"shape": "One Cl lies 0.44 Å from a 3-fold site of O, with 3 Ga at 2.23 to 2.44 Å and 2 O at 2.82 Å. One N lies on a 4-fold site of O, with 4 Ga at 1.87 to 1.96 Å. Those two atoms are 2.90 Å apart. The site of O that holds Cl is of kind 3 of 3, which has 3 Ga at 1.84 to 1.94 Å in the perfect crystal. The site of O that holds N is of kind 1 of 3, which has 4 Ga at 1.87 to 2.07 Å in the perfect crystal.", "largest_force_eV_per_Å": 0.02, "triplet_above_the_closed_shell_at_this_structure_and_k_point_eV": 3.54, "nearest_and_most_shifted_atoms": {"columns": "atom, x, y and z (Å from the defect's middle), Bader charge (e), and initial-state shift (eV; Cl 2p, Ga 2p, N 1s and O 1s) from its own site in the perfect crystal, or for one of the defect's own atoms from its reference", "rows": ["Cl1 0.421 -0.002 -1.386 -0.65 -0.61", "N2 -0.420 0.002 1.386 -1.57 +0.73", "Ga3 -1.742 -0.003 2.709 +1.83 -0.35", "Ga4 1.383 0.001 2.151 +1.93 -0.26", "Ga5 -0.362 1.611 0.263 +1.90 +0.06", "Ga6 -0.358 -1.613 0.271 +1.90 +0.06", "Ga7 -0.574 -0.002 -3.387 +1.86 +0.78", "O8 1.644 -1.621 0.742 -1.31 -0.33", "O9 1.648 1.617 0.733 -1.31 -0.31", "O10 2.567 -1.532 -2.377 -1.30 -0.09", "O11 2.565 1.530 -2.380 -1.30 -0.08", "O12 1.108 -1.549 3.313 -1.30 -0.16", "O13 -2.198 -1.536 -0.336 -1.30 +0.01", "O14 -2.202 1.534 -0.341 -1.30 +0.01", "O15 1.121 1.562 3.312 -1.30 -0.15", "O16 0.984 0.002 -4.325 -1.30 +0.22", "O17 -1.442 -1.571 -3.227 -1.28 +0.28", "O18 -1.442 1.567 -3.238 -1.28 +0.29"]}, "references": {"Cl_O(+1)": "One Cl lies 0.37 Å from a 3-fold site of O, with 3 Ga at 2.27 to 2.39 Å and 5 O at 2.84 to 2.88 Å. The site of O that holds Cl is of kind 3 of 3, which has 3 Ga at 1.84 to 1.94 Å in the perfect crystal.", "N_O(-1)": "One N lies on a 4-fold site of O, with 4 Ga at 1.85 to 1.97 Å. The site of O that holds N is of kind 1 of 3, which has 4 Ga at 1.87 to 2.07 Å in the perfect crystal."}, "primitive_cell_Å": ["0.0000 3.0398 0.0000", "-1.3888 0.0000 5.6410", "6.1283 -1.5199 0.0022"], "supercell_matrix": [[-2, -2, -1], [-4, 1, 0], [1, -1, -2]], "nearest_image_Å": 12.6}, "run_times": ["r²SCAN relaxation in VASP, with core levels and a triplet's single point, 3 runs (170 atoms): 1,278 to 1,402 s each on 16 vCPUs (AMD EPYC, Intel Xeon).", "r²SCAN relaxation of the perfect cell in VASP, with core levels (170 atoms): 1,010 s on 16 vCPUs (AMD EPYC).", "r²SCAN single point in VASP, and its Bader charges in critic2, 4 runs (170 atoms): 513 to 755 s each on 16 vCPUs (AMD EPYC).", "r²SCAN single points without a core hole and with each, in VASP, from a semilocal warm-up, 5 runs (170 atoms): 544 to 2,699 s each on 16 vCPUs (AMD EPYC).", "HSE06 single point without a core hole, in VASP, from a semilocal warm-up, 4 runs (170 atoms): 2,408 to 3,695 s each on 16 vCPUs (AMD EPYC, Intel Xeon).", "HSE06 single point with a core hole, in VASP, from a semilocal warm-up, 10 runs (170 atoms): 2,048 to 4,122 s each on 16 vCPUs (AMD EPYC, Intel Xeon).", "PBEsol single points without a core hole and with each, in VASP, from a semilocal warm-up, 5 runs (170 atoms): 425 to 1,021 s each on 16 vCPUs (AMD EPYC, Intel Xeon).", "PBEsol single point without a core hole, in VASP, from a semilocal warm-up (170 atoms): 371 s on 16 vCPUs (AMD EPYC)."]}